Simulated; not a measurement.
{"formula": "Cr3Si", "space_group": "Pm-3n", "property": "plasma frequency and Fermi velocity", "method": {"name": "r²SCAN", "program": "The DFT code and BoltzTraP2 26.3.1", "known_error": "In our tests on 28 metals, its plasma frequencies missed the measured ones by 13% in the median and were mostly too high, most of all in the magnets Fe and FeSn, at 1.7 and 2.6 times the measured."}, "notes": ["BoltzTraP2 interpolated the bands from 290 irreducible k-points. The sums over the Fermi surface are at 300 K, without spin–orbit coupling. The plasma frequency is Drude's, unscreened. All electrons are taken to have one mean free path λ, which isn't calculated. Correlations that make electrons heavier are left out.", "These are the figures of the magnetic order that is given, and can change much with that order.", "The remaining notes are on the crystal's structure and ground state.", "r²SCAN can give a metal moments that are too large, or that the real one lacks, and can choose the wrong order."], "caution": "The crystal's structure or ground state is in some doubt; see the notes after the results.", "values": {"plasma_frequency_eV": 4.21, "rms_fermi_velocity_1e5_m_per_s": 3.66, "resistivity_times_mean_free_path_1e-16_ohm_m2": 10.2}, "structure": {"cell": {"a": 4.509}, "sites": [["Cr", "6c", 0.25, 0, 0.5], ["Si", "2a", 0, 0, 0]], "relaxed_in": "r²SCAN", "starting_structure": "a measured one from the Crystallography Open Database"}, "ground_state": {"method": "r²SCAN", "program": "dft", "energy_above_hull_meV_per_atom": 0, "magnetic_order": "antiferromagnetic"}, "notes_on_the_results": {"notes": ["The remaining notes are on the crystal's structure and ground state.", "Learned potentials relaxed some other structures of this formula and put them higher, and DFT didn't calculate them, so one may still be lower.", "In its magnetic order, a distortion strains the crystal by up to 0.4%, which is averaged out in the structure that is given."]}, "run_times": {"this_property": ["r²SCAN single point with band energies, 3 runs (8 atoms, 1,024 k-points, spin-polarised): from 33 s (bands at 98 k-points) to 87 s (bands at 320 k-points) on 16 vCPUs, summing to 2.7 min.", "BoltzTraP2, band interpolation and Boltzmann transport, 2 runs (8 atoms, 12 bands): 5 s (98 irreducible k-points) and 6 s (290 irreducible k-points) on 4 vCPUs (AMD EPYC).", "Together these used 43 vCPU-minutes."]}}